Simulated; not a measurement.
{"property": "core-level binding energies and their shifts (XPS)", "surface": "β-Si₃N₄(0001) with 6.0 NH₂ and 6.0 NH per nm²", "species": "The face's own top atoms, with nothing added.", "structure_from": "r²SCAN+rVV10 in our DFT code relaxed it.", "series": ["Core levels of NHx-ended nitrides, changing the nitride", "Core levels of NHx-ended silicon nitride, changing its form and face", "Core levels of the metals, nitrides and oxides that meet in selective deposition, changing the surface", "Core levels of β-Si₃N₄(0001), changing how the surface is ended"], "slab": "The slab was cut from the bulk crystal, with five atomic planes. Its lowest layers are held at the bulk's places, and their cut bonds are capped with H. Its top was annealed with the learned potential PET-MAD-S 1.6, and r²SCAN+rVV10 then chose among several forms. Here its cell has 45 Si, 69 N and 45 H in all, on 1.50 nm². The crystal's own narrow channels run straight through the slab, to its held back.", "definition": "A binding energy is the energy that takes one electron out of that atom's core shell, with the other electrons relaxed and the nuclei held, as in the main line of an X-ray photoelectron spectrum (XPS). It counts from the clean face's vacuum level, with the substrate's own lines held where they are on the clean face, as spectra are aligned in practice. A measured spectrum counts from the sample's Fermi level, and so lies several eV lower, so it's the distances between the lines here, the substrate's included, that compare with one. A shift is this line less the other, so that a positive one is a higher binding energy. Its initial-state part is the change in the depth of the shell's Kohn–Sham level without a hole, and its final-state part is the rest, which is negative where the hole is better screened. Satellites, multiplets and vibrations are left out.", "method": "Plane-wave PAW DFT in VASP 6.6.1, in r²SCAN, HSE06 and PBEsol, all on that one structure, with a cutoff of 450 eV, real-space projectors, Gaussian smearing of 0.05 eV, the Γ point, and the Coulomb kernel cut off across the vacuum. The PAW files are Si_GW, N_GW and H. Each energy is the difference of two self-consistent total energies, with and without the hole (ΔSCF). The hole is spherical and has no spin, and the rest of the core is frozen. The runs have no spin. The electron leaves the slab. Our own classical correction turns the thin slab, with a hole in every cell, into a thick solid with one hole. It treats the hole as a charge in a layered dielectric (after Komsa and Pasquarello, Phys. Rev. Lett. 110, 095505, 2013), whose permittivity is the slab's own answer to a field in r²SCAN. With a hole the bands' fillings are held, with few or no empty bands, so VASP's warnings of too few bands and of their order are expected. The energy is minimised until a step gains under 3 meV, or for at most 16 steps (twice, if those still gain over 30), in PBEsol from the ground state's orbitals, and then in each other functional from the last one's. That aims at the state which grows out of the ground state, though where the hole pulls an empty level down, electrons can drift into it. Charges are Bader's, from critic2, and count the hole's own. They're only a rough guide to a shift, since a hole makes its atom's basin swell, and the border between two atoms of one element moves easily. A bond here is a distance within about 0.4 Å of the sum of two covalent radii.", "scale": "The calculation gives only differences, so each functional is made to match one measured line of each element, which no shift depends on: N 1s at 405.52 eV in NH3 gas (as given by Jana and Herbert, 2023); Si 2p3/2 at 107.1 eV in SiH4 gas (our estimate from the 107.3 eV that Ozaki et al., 2016 give for Si 2p, which we take for the doublet's centre).", "known_errors": "Our lab check was on OH, water and small molecules on oxides, half of them on TiO₂. r²SCAN missed 14 measured shifts between two lines of one element in one sample by 0.30 eV on average, or 11% of their mean size (HSE06 by 0.31 eV and PBEsol by 0.29 eV), and by 1.1 at most, and had the right sign in 14 of the 14 of 0.2 eV or more. It missed 4 distances between lines of unlike elements by 0.34 eV on average, or 0.16% (HSE06 by 0.26 eV and PBEsol by 0.53 eV), and by 0.5 at most. That met our own marks. It had no case like this one, with such a species on this sort of substrate, so these values' errors may be larger. On the molecules by which we chose the PAW files, r²SCAN's shifts differed on average from those of all-electron PySCF, whose whole core relaxes, by 0.04 eV for N (1%; 8 molecules; 0.02 eV in the final-state part alone) and 0.18 eV for Si (7%; 6 molecules; 0.11 eV in the final-state part alone). In tests on a few insulators and semiconductors, a line moved by 0.03 eV on average and 0.16 at most with the holes twice as far apart, at the same coverage (21 holes, in PBEsol); by 0.03 eV on average and 0.10 at most with a thicker slab (9 holes, in PBEsol); by 0.01 eV on average and 0.08 at most with a finer k-mesh (15 holes, in PBEsol); by 0.03 eV on average and 0.13 at most with a cutoff of 600 eV and exact projectors (9 holes, in r²SCAN). Between our thin slabs of one compound, the distance of the substrate's own lines from each other varies by up to about 0.4 eV (0.7 in SrTiO₃). A line also depends on its structure: bonds 0.02 Å shorter moved one molecule's Hf 4f by 0.22 eV.", "substrate": {"about": "Its own lines are of a hole on one atom near the clean slab's middle, which is only 4 Å under its outermost atoms, moved by their initial-state shifts to the mean of that element's atoms there.", "binding_energy_eV": {"Si 2p3/2": {"r²SCAN": 104.67, "HSE06": 104.68, "PBEsol": 104.55}, "N 1s": {"r²SCAN": 400.42, "HSE06": 400.44, "PBEsol": 400.55}}, "standard_deviation_of_those_atoms'_levels_in_r²SCAN_eV": {"Si": 0.05, "N": 0.1}, "electronic_permittivity_in_the_slab's_middle_in_r²SCAN": 4.1}, "lines": [{"line": "N 1s", "atom": "N1", "which_is": "N bonded to 2 H and Si", "atoms_like_it_with_itself": 9, "bond_lengths_ang": {"H": [1.01, 1.01], "Si": [1.73]}, "hydrogen_bonds": ["accepted from N, 2.24 Å from the H"], "height_over_the_clean_face's_outermost_heavy_atom_ang": 0.0, "binding_energy_eV": {"r²SCAN": 402.16, "HSE06": 402.16, "PBEsol": 402.17}, "shifts": [{"from": "the substrate's own line", "eV": {"r²SCAN": 1.74, "HSE06": 1.73, "PBEsol": 1.61}, "initial-state_part_in_r²SCAN_eV": 0.74, "final-state_part_in_r²SCAN_eV": 1.0}], "in_r²SCAN": {"bader_charge_without_and_with_the_hole_e": [-1.62, -1.42], "correction_for_the_hole's_images_already_included_eV": 2.04}}, {"line": "Si 2p3/2", "atom": "Si2", "which_is": "Si bonded to 4 N", "atoms_like_it_with_itself": 9, "bond_lengths_ang": {"N": [1.71, 1.73, 1.73, 1.73]}, "height_over_the_clean_face's_outermost_heavy_atom_ang": -1.4, "binding_energy_eV": {"r²SCAN": 104.83, "HSE06": 104.84, "PBEsol": 104.71}, "shifts": [{"from": "the substrate's own line", "eV": {"r²SCAN": 0.16, "HSE06": 0.16, "PBEsol": 0.16}, "initial-state_part_in_r²SCAN_eV": -0.1, "final-state_part_in_r²SCAN_eV": 0.26}], "in_r²SCAN": {"bader_charge_without_and_with_the_hole_e": [3.09, 3.1], "correction_for_the_hole's_images_already_included_eV": 1.92}}, {"line": "N 1s", "atom": "N3", "which_is": "N bonded to H and 2 Si", "atoms_like_it_with_itself": 9, "bond_lengths_ang": {"H": [1.02], "Si": [1.71, 1.71]}, "hydrogen_bonds": ["donated to N, 2.24 Å from the H"], "height_over_the_clean_face's_outermost_heavy_atom_ang": -1.5, "binding_energy_eV": {"r²SCAN": 400.95, "HSE06": 400.96, "PBEsol": 401.04}, "shifts": [{"from": "the substrate's own line", "eV": {"r²SCAN": 0.53, "HSE06": 0.52, "PBEsol": 0.48}, "initial-state_part_in_r²SCAN_eV": 0.06, "final-state_part_in_r²SCAN_eV": 0.47}], "in_r²SCAN": {"bader_charge_without_and_with_the_hole_e": [-2.0, -1.57], "correction_for_the_hole's_images_already_included_eV": 1.9}}, {"line": "N 1s", "atom": "N4", "which_is": "N bonded to 3 Si", "atoms_like_it_with_itself": 3, "bond_lengths_ang": {"Si": [1.73, 1.73, 1.73]}, "height_over_the_clean_face's_outermost_heavy_atom_ang": -1.2, "binding_energy_eV": {"r²SCAN": 400.59, "HSE06": 400.61, "PBEsol": 400.74}, "shifts": [{"from": "the substrate's own line", "eV": {"r²SCAN": 0.17, "HSE06": 0.17, "PBEsol": 0.19}, "initial-state_part_in_r²SCAN_eV": -0.1, "final-state_part_in_r²SCAN_eV": 0.27}], "in_r²SCAN": {"bader_charge_without_and_with_the_hole_e": [-2.31, -1.72], "correction_for_the_hole's_images_already_included_eV": 1.92}}, {"line": "Si 2p3/2", "atom": "Si5", "which_is": "Si bonded to 4 N", "atoms_like_it_with_itself": 9, "bond_lengths_ang": {"N": [1.71, 1.73, 1.73, 1.74]}, "height_over_the_clean_face's_outermost_heavy_atom_ang": -2.9, "binding_energy_eV": {"r²SCAN": 104.71, "HSE06": 104.72, "PBEsol": 104.59}, "why_no_shift": "In this thin slab it's one of the atoms that set the substrate's own line.", "in_r²SCAN": {"bader_charge_without_and_with_the_hole_e": [3.09, 3.09], "correction_for_the_hole's_images_already_included_eV": 1.83}}, {"line": "N 1s", "atom": "N6", "which_is": "N bonded to 3 Si", "atoms_like_it_with_itself": 12, "bond_lengths_ang": {"Si": [1.73, 1.73, 1.73]}, "height_over_the_clean_face's_outermost_heavy_atom_ang": -2.9, "binding_energy_eV": {"r²SCAN": 400.64, "HSE06": 400.66, "PBEsol": 400.77}, "why_no_shift": "In this thin slab it's one of the atoms that set the substrate's own line.", "in_r²SCAN": {"bader_charge_without_and_with_the_hole_e": [-2.32, -1.72], "range_of_the_like_atoms'_initial-state_shifts_from_this_one_eV": [-0.19, 0.0], "correction_for_the_hole's_images_already_included_eV": 1.83}}], "agreement_of_the_functionals": {"shifts_whose_sign_they_agree_on": 4, "shifts_whose_sign_they_disagree_on": 0, "their_mean_span": "0.05 eV, or 7% of the shifts' mean size"}, "structure": {"about": "In Å, with z along the outward normal. The atoms with lines are numbered, and the slab's nearest atoms follow.", "cell_ang": [[13.158, 0.0, 0.0], [-6.579, 11.395, 0.0], [0.0, 0.0, 20.0]], "atoms": ["N1 0.00 0.00 0.00", "Si2 9.96 7.83 -1.41", "N3 2.08 1.29 -1.49", "N4 4.43 2.67 -1.24", "Si5 4.91 6.27 -2.87", "N6 6.65 3.67 -2.87", "H -0.43 -0.33 0.86", "H 0.98 0.21 0.13", "H 1.74 1.97 -0.81", "Si 1.08 1.28 -2.87", "Si 3.78 1.08 -1.41", "N 10.99 9.19 -1.49", "N 4.41 5.39 -1.49", "Si 6.15 2.87 -4.32", "Si 7.66 5.08 -2.87", "N 6.63 6.47 -2.78", "N 9.03 7.89 -2.87", "N 4.19 7.85 -2.87", "Si 6.14 2.90 -1.41", "Si -0.44 -0.90 -1.41", "Si 3.38 4.03 -1.41", "N 11.01 6.47 -1.24", "N 8.96 7.76 0.00", "N 4.42 5.46 -4.33", "H -1.41 1.55 -0.81", "H 5.17 5.35 -0.81", "H 11.75 9.15 -0.81", "H 9.46 7.56 0.86", "H 8.29 8.51 0.13", "H 8.32 5.77 -0.81"]}, "run_times": ["the ground state of a slab in VASP, in PBEsol and then r²SCAN and then HSE06, with its answer to a field (159 atoms): 1,441 s on 16 vCPUs (AMD EPYC).", "a core hole of a slab in VASP, in PBEsol and then r²SCAN and then HSE06, 8 runs (159 atoms): 1,248 to 1,456 s each on 16 vCPUs (AMD EPYC)."]}